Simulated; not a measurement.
{"formula": "Na5LaW4O16", "space_group": "I4_1/a", "property": "orbital make-up of the electronic states", "method": {"name": "r²SCAN, with Löwdin's projections of the states", "program": "our DFT code", "known_error": "In our tests on 61 crystals, our DFT code and VASP agreed within 0.05 eV on a centre and 1 point on a share nine times in ten, but another choice of orbitals often changes a share by 10 to 60% of itself, and typically moves a centre by 0.1 eV, or by 0.3 for an early metal's d and 0.7 for a metal's p."}, "notes": ["Our DFT code projects the states on free atoms' orbitals, made orthogonal by Löwdin's method, and our own script averages over energy, so counts and shares are approximate.", "A shell's centre is the mean energy of the middle 80% of its filled states, over all its element's atoms, and its marks are the means around their 10% and 90% points. Its count includes its share of the bonds, so a formally empty shell has one too.", "What a shell has below the lowest energy that is counted, as in the 2s bands of N, O and F, is left out, so its count can be short.", "Energies are from the valence-band top, and states are counted down to −12 eV. A shell may have gaps between its marks, so its centre is a mean and needn't be a level. Weight in a distant band can pull a mark far out, and the centre too.", "The shares of the highest filled and the lowest empty state are means over any states that are degenerate with them. Those within 0.3 eV can differ, since a flatter band nearby can outweigh that state.", "The rest of the states lies in shells that aren't named, such as most elements' outer s, or in no orbital, as between the atoms. Most metals' empty p shells aren't projected on, so their neighbours' counts and shares take in part of that weight.", "The d shell of La is wide enough to take in part of the neighbours' states, so its weight in the filled states can be too high.", "The f shell of La is empty in the free atom, so its count is mixed in from other states, and its weight in the filled states depends much on the projection.", "r²SCAN puts the empty f levels of La too low, so their share of the lowest empty states can be too high.", "These states are calculated without spin–orbit coupling, which would split W 5d.", "The remaining notes are on the crystal's structure and ground state.", "In a wide-gap oxide of Ti, V, Nb, Ta, Mo or W, the gap in r²SCAN is typically 0 to 15% below the measured edge of absorption, by our tests."], "values": {"filled_shells": {"La 5d": {"electrons_per_atom": 1.1, "centre_eV": -2.7, "lower_mark_eV": -4.0, "upper_mark_eV": -0.7}, "La 4f": {"electrons_per_atom": 0.2, "centre_eV": -1.64, "lower_mark_eV": -3.4, "upper_mark_eV": -0.3}, "W 5d": {"electrons_per_atom": 3.2, "centre_eV": -3.31, "lower_mark_eV": -3.9, "upper_mark_eV": -2.6}, "O 2p": {"electrons_per_atom": 4.8, "centre_eV": -1.72, "lower_mark_eV": -3.6, "upper_mark_eV": -0.3}}, "shares_within_0.3_eV_of_the_valence_band_top_percent": {"O 2p": 97, "the rest": 2}, "shares_within_0.3_eV_of_the_conduction_band_bottom_percent": {"W 5d": 54, "O 2p": 28, "La 4f": 6, "La 5d": 4, "the rest": 8}, "shares_of_the_highest_filled_state_percent": {"O 2p": 98, "the rest": 2}, "shares_of_the_lowest_empty_state_percent": {"W 5d": 55, "O 2p": 25, "La 5d": 7, "La 4f": 4, "the rest": 9}}, "structure": {"origin_choice": 2, "cell": {"a": 11.637, "c": 11.447}, "sites": [["Na", "4a", 0, 0.25, 0.125], ["Na", "16f", 0.1226, 0.0449, 0.8404], ["La", "4b", 0, 0.25, 0.625], ["W", "16f", 0.0973, 0.0691, 0.3572], ["O", "16f", 0.0268, 0.3989, 0.2727], ["O", "16f", 0.0607, 0.3677, 0.7972], ["O", "16f", 0.086, 0.4358, 0.5624], ["O", "16f", 0.183, 0.4663, 0.9877]], "relaxed_in": "r²SCAN", "starting_structure": "a calculated one from the Materials Project"}, "ground_state": {"method": "r²SCAN", "program": "our DFT code", "energy_above_hull_meV_per_atom": 8, "magnetic_order": "none"}, "run_times": {"this_property": ["Our DFT code, r²SCAN single point with density of states (52 atoms, 3×3×3 k-mesh, 7×7×7 k-mesh for the density of states): 78 s on 16 vCPUs (AMD EPYC)."]}}